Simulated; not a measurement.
{"series": "Core levels after adsorption of MoOCl4 on the bare (100) faces of cubic nitrides and carbides", "what_changes": "the compound", "about": "These values are gathered from the members' own records, and the series may have further members that aren't given here. A pair of members is compared in the methods that have both. The methods disagree on it if two put it in opposite orders, each by more than any stated margin, and it's otherwise too close to tell if one is within that margin. Signs are counted likewise. A percentage is null where the mean size is within the margin. Agreement between methods doesn't show that they're right.", "quantities": [{"quantity": "Mo 3d5/2 binding energy from the Fermi level, in eV", "methods_and_checks": ["Plane-wave PAW DFT in VASP 6.6.1, as the difference of total energies with and without a core hole, corrected on a surface for the hole's periodic images. Each functional takes the same structure, which r²SCAN+rVV10 in our DFT code relaxed, mostly from a learned potential's proposal. Each element's binding energies are tied to one measured line, so the functionals' agreement on their size shows little, and it's their changes between members that test them. The runs have a frozen core, and on our test molecules r²SCAN's 2p shifts of Al, Si, P and S were on average 6 to 7% larger than all-electron PySCF's, by up to 0.6 eV, and some metals' were off by as large a share or more. A small shift whose initial- and final-state parts nearly cancel can be off by a larger one. A member with unlike atoms of an element gives the sort that its note names. Unless the quantity names an element, that atom can be of another element from one member to the next, as the one that binds comes first. Outside metals each face has its own zero, its vacuum level, so a change of binding energy between faces includes that of their potentials, and spectra wouldn't show it as it stands. Members can differ in their site and coverage, and their own records have the known errors."], "members": [{"member": "bare TiN(100)", "note": "3d5/2 of Mo in MoOCl4, bonded to O and 4 Cl, and to N of the surface; its own record has a doubt; its sort is unchecked against measurements", "r²SCAN": 228.74, "RPBE": 228.68, "PBEsol": 228.68}, {"member": "bare cubic TaN(100), distorted", "note": "3d5/2 of Mo in MoOCl4, bonded to O and 4 Cl, and to N and Ta of the surface; its own record has a doubt; its sort is unchecked against measurements. Here the slab is probably too thin or too distorted, so Ta's lines may be off by 0.8 eV, which can be most of a shift, and others are less sure.", "r²SCAN": 228.4, "RPBE": 228.36, "PBEsol": 228.38}], "agreement": {"margin": 0.1, "all methods": {"on_each_member's_sign": {"agree": 2, "disagree": 0}, "on_each_pair's_order": {"agree": 1, "disagree": 0}}, "RPBE against r²SCAN": {"on_each_member's_sign": {"agree": 2, "disagree": 0}, "on_each_pair's_order": {"agree": 1, "disagree": 0}, "mean_difference": -0.05, "mean_absolute_difference_as_percent_of_the_mean_size": 0.0, "mean_absolute_difference_in_changes_between_members_as_percent_of_their_mean_size": 5.9}, "PBEsol against r²SCAN": {"on_each_member's_sign": {"agree": 2, "disagree": 0}, "on_each_pair's_order": {"agree": 1, "disagree": 0}, "mean_difference": -0.04, "mean_absolute_difference_as_percent_of_the_mean_size": 0.0, "mean_absolute_difference_in_changes_between_members_as_percent_of_their_mean_size": 11.8}}}, {"quantity": "shift from free MoOCl4's Mo bonded to O and 4 Cl, in eV", "methods_and_checks": ["Plane-wave PAW DFT in VASP 6.6.1, as the difference of total energies with and without a core hole, corrected on a surface for the hole's periodic images. Each functional takes the same structure, which r²SCAN+rVV10 in our DFT code relaxed, mostly from a learned potential's proposal. Each element's binding energies are tied to one measured line, so the functionals' agreement on their size shows little, and it's their changes between members that test them. The runs have a frozen core, and on our test molecules r²SCAN's 2p shifts of Al, Si, P and S were on average 6 to 7% larger than all-electron PySCF's, by up to 0.6 eV, and some metals' were off by as large a share or more. A small shift whose initial- and final-state parts nearly cancel can be off by a larger one. A member with unlike atoms of an element gives the sort that its note names. Unless the quantity names an element, that atom can be of another element from one member to the next, as the one that binds comes first. Outside metals each face has its own zero, its vacuum level, so a change of binding energy between faces includes that of their potentials, and spectra wouldn't show it as it stands. Members can differ in their site and coverage, and their own records have the known errors."], "members": [{"member": "bare TiN(100)", "note": "3d5/2 of Mo in MoOCl4, bonded to O and 4 Cl, and to N of the surface; counted from free MoOCl4's Mo bonded to O and 4 Cl; its own record has a doubt; its sort is unchecked against measurements", "r²SCAN": -8.63, "RPBE": -8.25, "PBEsol": -7.94}, {"member": "bare cubic TaN(100), distorted", "note": "3d5/2 of Mo in MoOCl4, bonded to O and 4 Cl, and to N and Ta of the surface; counted from free MoOCl4's Mo bonded to O and 4 Cl; its own record has a doubt; its sort is unchecked against measurements. Here the slab is probably too thin or too distorted, so Ta's lines may be off by 0.8 eV, which can be most of a shift, and others are less sure.", "r²SCAN": -8.4, "RPBE": -8.01, "PBEsol": -7.66}], "agreement": {"margin": 0.1, "all methods": {"on_each_member's_sign": {"agree": 2, "disagree": 0}, "on_each_pair's_order": {"agree": 1, "disagree": 0}}, "RPBE against r²SCAN": {"on_each_member's_sign": {"agree": 2, "disagree": 0}, "on_each_pair's_order": {"agree": 1, "disagree": 0}, "mean_difference": 0.385, "mean_absolute_difference_as_percent_of_the_mean_size": 4.5, "mean_absolute_difference_in_changes_between_members_as_percent_of_their_mean_size": 4.3}, "PBEsol against r²SCAN": {"on_each_member's_sign": {"agree": 2, "disagree": 0}, "on_each_pair's_order": {"agree": 1, "disagree": 0}, "mean_difference": 0.715, "mean_absolute_difference_as_percent_of_the_mean_size": 8.4, "mean_absolute_difference_in_changes_between_members_as_percent_of_their_mean_size": 21.7}}}, {"quantity": "Cl 2p3/2 binding energy from the Fermi level, in eV", "methods_and_checks": ["Plane-wave PAW DFT in VASP 6.6.1, as the difference of total energies with and without a core hole, corrected on a surface for the hole's periodic images. Each functional takes the same structure, which r²SCAN+rVV10 in our DFT code relaxed, mostly from a learned potential's proposal. Each element's binding energies are tied to one measured line, so the functionals' agreement on their size shows little, and it's their changes between members that test them. The runs have a frozen core, and on our test molecules r²SCAN's 2p shifts of Al, Si, P and S were on average 6 to 7% larger than all-electron PySCF's, by up to 0.6 eV, and some metals' were off by as large a share or more. A small shift whose initial- and final-state parts nearly cancel can be off by a larger one. A member with unlike atoms of an element gives the sort that its note names. Unless the quantity names an element, that atom can be of another element from one member to the next, as the one that binds comes first. Outside metals each face has its own zero, its vacuum level, so a change of binding energy between faces includes that of their potentials, and spectra wouldn't show it as it stands. Members can differ in their site and coverage, and their own records have the known errors."], "members": [{"member": "bare TiN(100)", "note": "2p3/2 of Cl in MoOCl4, bonded to Mo, and to Ti of the surface; its own record has a doubt; its sort is unchecked against measurements", "r²SCAN": 198.75, "RPBE": 198.78, "PBEsol": 198.81}, {"member": "bare cubic TaN(100), distorted", "note": "2p3/2 of Cl in MoOCl4, bonded to Mo, and to Ta of the surface; the mean of 2 at 198.90 and 1 at 199.32 in r²SCAN; its own record has a doubt; its sort is unchecked against measurements. Here the slab is probably too thin or too distorted, so Ta's lines may be off by 0.8 eV, which can be most of a shift, and others are less sure.", "r²SCAN": 199.04, "RPBE": 199.08, "PBEsol": 199.09}], "agreement": {"margin": 0.1, "all methods": {"on_each_member's_sign": {"agree": 2, "disagree": 0}, "on_each_pair's_order": {"agree": 1, "disagree": 0}}, "RPBE against r²SCAN": {"on_each_member's_sign": {"agree": 2, "disagree": 0}, "on_each_pair's_order": {"agree": 1, "disagree": 0}, "mean_difference": 0.035, "mean_absolute_difference_as_percent_of_the_mean_size": 0.0, "mean_absolute_difference_in_changes_between_members_as_percent_of_their_mean_size": 3.4}, "PBEsol against r²SCAN": {"on_each_member's_sign": {"agree": 2, "disagree": 0}, "on_each_pair's_order": {"agree": 1, "disagree": 0}, "mean_difference": 0.055, "mean_absolute_difference_as_percent_of_the_mean_size": 0.0, "mean_absolute_difference_in_changes_between_members_as_percent_of_their_mean_size": 3.4}}}, {"quantity": "shift from free MoOCl4's Cl bonded to Mo, in eV", "methods_and_checks": ["Plane-wave PAW DFT in VASP 6.6.1, as the difference of total energies with and without a core hole, corrected on a surface for the hole's periodic images. Each functional takes the same structure, which r²SCAN+rVV10 in our DFT code relaxed, mostly from a learned potential's proposal. Each element's binding energies are tied to one measured line, so the functionals' agreement on their size shows little, and it's their changes between members that test them. The runs have a frozen core, and on our test molecules r²SCAN's 2p shifts of Al, Si, P and S were on average 6 to 7% larger than all-electron PySCF's, by up to 0.6 eV, and some metals' were off by as large a share or more. A small shift whose initial- and final-state parts nearly cancel can be off by a larger one. A member with unlike atoms of an element gives the sort that its note names. Unless the quantity names an element, that atom can be of another element from one member to the next, as the one that binds comes first. Outside metals each face has its own zero, its vacuum level, so a change of binding energy between faces includes that of their potentials, and spectra wouldn't show it as it stands. Members can differ in their site and coverage, and their own records have the known errors."], "members": [{"member": "bare TiN(100)", "note": "2p3/2 of Cl in MoOCl4, bonded to Mo, and to Ti of the surface; counted from free MoOCl4's Cl bonded to Mo; its own record has a doubt; its sort is unchecked against measurements", "r²SCAN": -4.33, "RPBE": -4.27, "PBEsol": -4.1}, {"member": "bare cubic TaN(100), distorted", "note": "2p3/2 of Cl in MoOCl4, bonded to Mo, and to Ta of the surface; the mean of 2 at -3.61 and 1 at -3.19 in r²SCAN; counted from free MoOCl4's Cl bonded to Mo; its own record has a doubt; its sort is unchecked against measurements. Here the slab is probably too thin or too distorted, so Ta's lines may be off by 0.8 eV, which can be most of a shift, and others are less sure.", "r²SCAN": -3.47, "RPBE": -3.43, "PBEsol": -3.23}], "agreement": {"margin": 0.1, "all methods": {"on_each_member's_sign": {"agree": 2, "disagree": 0}, "on_each_pair's_order": {"agree": 1, "disagree": 0}}, "RPBE against r²SCAN": {"on_each_member's_sign": {"agree": 2, "disagree": 0}, "on_each_pair's_order": {"agree": 1, "disagree": 0}, "mean_difference": 0.05, "mean_absolute_difference_as_percent_of_the_mean_size": 1.3, "mean_absolute_difference_in_changes_between_members_as_percent_of_their_mean_size": 2.3}, "PBEsol against r²SCAN": {"on_each_member's_sign": {"agree": 2, "disagree": 0}, "on_each_pair's_order": {"agree": 1, "disagree": 0}, "mean_difference": 0.235, "mean_absolute_difference_as_percent_of_the_mean_size": 6.0, "mean_absolute_difference_in_changes_between_members_as_percent_of_their_mean_size": 1.2}}}, {"quantity": "O 1s binding energy from the Fermi level, in eV", "methods_and_checks": ["Plane-wave PAW DFT in VASP 6.6.1, as the difference of total energies with and without a core hole, corrected on a surface for the hole's periodic images. Each functional takes the same structure, which r²SCAN+rVV10 in our DFT code relaxed, mostly from a learned potential's proposal. Each element's binding energies are tied to one measured line, so the functionals' agreement on their size shows little, and it's their changes between members that test them. The runs have a frozen core, and on our test molecules r²SCAN's 2p shifts of Al, Si, P and S were on average 6 to 7% larger than all-electron PySCF's, by up to 0.6 eV, and some metals' were off by as large a share or more. A small shift whose initial- and final-state parts nearly cancel can be off by a larger one. A member with unlike atoms of an element gives the sort that its note names. Unless the quantity names an element, that atom can be of another element from one member to the next, as the one that binds comes first. Outside metals each face has its own zero, its vacuum level, so a change of binding energy between faces includes that of their potentials, and spectra wouldn't show it as it stands. Members can differ in their site and coverage, and their own records have the known errors."], "members": [{"member": "bare TiN(100)", "note": "1s of O in MoOCl4, bonded to Mo, and to Ti of the surface; its own record has a doubt; its sort is unchecked against measurements", "r²SCAN": 529.46, "RPBE": 529.5, "PBEsol": 529.68}, {"member": "bare cubic TaN(100), distorted", "note": "1s of O in MoOCl4, bonded to Mo, and to Ta of the surface; its own record has a doubt; its sort is unchecked against measurements. Here the slab is probably too thin or too distorted, so Ta's lines may be off by 0.8 eV, which can be most of a shift, and others are less sure.", "r²SCAN": 529.74, "RPBE": 529.8, "PBEsol": 529.97}], "agreement": {"margin": 0.1, "all methods": {"on_each_member's_sign": {"agree": 2, "disagree": 0}, "on_each_pair's_order": {"agree": 1, "disagree": 0}}, "RPBE against r²SCAN": {"on_each_member's_sign": {"agree": 2, "disagree": 0}, "on_each_pair's_order": {"agree": 1, "disagree": 0}, "mean_difference": 0.05, "mean_absolute_difference_as_percent_of_the_mean_size": 0.0, "mean_absolute_difference_in_changes_between_members_as_percent_of_their_mean_size": 7.1}, "PBEsol against r²SCAN": {"on_each_member's_sign": {"agree": 2, "disagree": 0}, "on_each_pair's_order": {"agree": 1, "disagree": 0}, "mean_difference": 0.225, "mean_absolute_difference_as_percent_of_the_mean_size": 0.0, "mean_absolute_difference_in_changes_between_members_as_percent_of_their_mean_size": 3.6}}}, {"quantity": "shift from free MoOCl4's O bonded to Mo, in eV", "methods_and_checks": ["Plane-wave PAW DFT in VASP 6.6.1, as the difference of total energies with and without a core hole, corrected on a surface for the hole's periodic images. Each functional takes the same structure, which r²SCAN+rVV10 in our DFT code relaxed, mostly from a learned potential's proposal. Each element's binding energies are tied to one measured line, so the functionals' agreement on their size shows little, and it's their changes between members that test them. The runs have a frozen core, and on our test molecules r²SCAN's 2p shifts of Al, Si, P and S were on average 6 to 7% larger than all-electron PySCF's, by up to 0.6 eV, and some metals' were off by as large a share or more. A small shift whose initial- and final-state parts nearly cancel can be off by a larger one. A member with unlike atoms of an element gives the sort that its note names. Unless the quantity names an element, that atom can be of another element from one member to the next, as the one that binds comes first. Outside metals each face has its own zero, its vacuum level, so a change of binding energy between faces includes that of their potentials, and spectra wouldn't show it as it stands. Members can differ in their site and coverage, and their own records have the known errors."], "members": [{"member": "bare TiN(100)", "note": "1s of O in MoOCl4, bonded to Mo, and to Ti of the surface; counted from free MoOCl4's O bonded to Mo; its own record has a doubt; its sort is unchecked against measurements", "r²SCAN": -6.95, "RPBE": -6.8, "PBEsol": -6.53}, {"member": "bare cubic TaN(100), distorted", "note": "1s of O in MoOCl4, bonded to Mo, and to Ta of the surface; counted from free MoOCl4's O bonded to Mo; its own record has a doubt; its sort is unchecked against measurements. Here the slab is probably too thin or too distorted, so Ta's lines may be off by 0.8 eV, which can be most of a shift, and others are less sure.", "r²SCAN": -6.1, "RPBE": -5.94, "PBEsol": -5.66}], "agreement": {"margin": 0.1, "all methods": {"on_each_member's_sign": {"agree": 2, "disagree": 0}, "on_each_pair's_order": {"agree": 1, "disagree": 0}}, "RPBE against r²SCAN": {"on_each_member's_sign": {"agree": 2, "disagree": 0}, "on_each_pair's_order": {"agree": 1, "disagree": 0}, "mean_difference": 0.155, "mean_absolute_difference_as_percent_of_the_mean_size": 2.4, "mean_absolute_difference_in_changes_between_members_as_percent_of_their_mean_size": 1.2}, "PBEsol against r²SCAN": {"on_each_member's_sign": {"agree": 2, "disagree": 0}, "on_each_pair's_order": {"agree": 1, "disagree": 0}, "mean_difference": 0.43, "mean_absolute_difference_as_percent_of_the_mean_size": 6.6, "mean_absolute_difference_in_changes_between_members_as_percent_of_their_mean_size": 2.4}}}]}